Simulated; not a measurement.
{"material": "amorphous Ho₀.₇Ta₀.₃O₁.₈ on GaN", "family": "amorphous insulators on GaN and silicon carbide", "design": {"channel": "GaN", "host": "Ho", "guest": "Ta", "share": 0.3, "nitrogen": 0}, "what": "one periodic stack of amorphous Ho₀.₇Ta₀.₃O₁.₈ and GaN(0001), with two interfaces", "formula": "Ga120Ho25Ta11H18N120O74", "method": "Quenched from the melt with the learned potential PET-MAD, and partly relaxed in r²SCAN (our DFT code) with the channel's inner planes held. The barriers use this stack's line-up, HSE06 edges for the channel, and dielectric-dependent PBE0 edges for the vibrating glass. The channel is two mirrored halves, whose backs are capped with hydrogen and face each other across a gap.", "check_against_measurements": {"summary": "Barriers for holes were compared with 18 photoemission values from three groups, mostly of simple oxides on GaN. A change of insulator within one group's values was 0.63 eV off, against 1.03 eV for predicting no change, but among the metal oxides alone it was hardly better than predicting no change. Barriers for electrons failed the same check (1.6 eV off, no better than no change), and oxynitrides, the interface's own dipole and the other properties are unchecked.", "properties": {"barrier for holes": {"bar": "missed, with an error in a change of 0.63 eV, where 0.5 was allowed and predicting no change gives 1.03", "least_change_taken_as_resolved": "0.65 eV"}}, "failed": {"barrier for electrons": "an error in a change of 1.63 eV, against a bar of 0.50 and 1.60 for predicting no change"}}, "known_limit": "Against 12 measured cases on GaN and SiC, ten of this method's conduction edges were within about 0.8 eV, as often high as low. MgO's was about 3 eV too low, and that of an oxide of Al and Ti 1.5 eV too high. So a change in the barrier for electrons between insulators was no better than predicting none. Where our DFT code holds a lanthanide's 4f shell in the core, it uses pslibrary's PAW files with an added f projector. That projector was set by agreement with VASP, so a repeat in VASP isn't wholly independent.", "caveats": ["The learned potential treated Ho as Y. DFT has Ho with its 4f shell in the core, so the edges leave out any 4f levels.", "By our own rule, a cell is partly crystallised if its cations' strongest Bragg peak is over half a perfect crystal's. Glassy ones have 0.15 to 0.4 of it, and some lie between.", "The hybrid's gaps of these glasses can miss those of real films by about 2 eV either way. Silica's is 9.9 eV against a measured 8.9 (Afanas'ev and Stesmans, 2000), and MgO's barriers on GaN are 2.3 eV for holes and 0.1 for electrons, against a measured 1.2 and 2.8 (Supardan and colleagues, 2019)."], "quench_ps": 13.8, "partly_crystallised": false, "strongest_bragg_peak_of_the_cations": 0.369, "barriers_ev": {"electrons": 1.461, "holes": 1.43}, "r2scan_gap_at_one_k_point_ev": 2.041, "largest_force_left_ev_angstrom": 0.058, "structure_from_learned_potential": {"lattice_angstrom": [[9.567, 5.524, 0.0], [-9.567, 5.524, 0.0], [0.0, 0.0, 45.505]], "sites_fractional": [["Ga", 0.9976, 0.5028, 0.6169], ["Ga", 0.1679, 0.8343, 0.6179], ["Ga", 0.003, 0.005, 0.6127], ["Ga", 0.1676, 0.3366, 0.6168], ["Ga", 0.3327, 0.668, 0.6175], ["Ga", 0.325, 0.1673, 0.6153], ["Ga", 0.501, 0.5005, 0.6212], ["Ga", 0.6675, 0.8368, 0.6162], ["Ga", 0.4979, 0.0047, 0.6173], ["Ga", 0.67, 0.3382, 0.615], ["Ga", 0.8352, 0.6737, 0.6172], ["Ga", 0.8332, 0.1676, 0.6086], ["N", 0.1664, 0.6658, 0.6026], ["N", 0.3326, 0.0032, 0.6024], ["N", 0.1658, 0.1737, 0.6003], ["N", 0.3356, 0.5021, 0.6039], ["N", 0.4991, 0.8368, 0.6034], ["N", 0.4985, 0.3342, 0.6032], ["N", 0.6652, 0.668, 0.6036], ["N", 0.8323, 0.0007, 0.6005], ["N", 0.6661, 0.1677, 0.6016], ["N", 0.8349, 0.507, 0.6021], ["N", 0.0021, 0.8362, 0.6022], ["N", 0.0004, 0.3362, 0.6024], ["Ga", 0.1673, 0.667, 0.56], ["Ga", 0.3327, 0.0, 0.5598], ["Ga", 0.1674, 0.1683, 0.5584], ["Ga", 0.3349, 0.5008, 0.5606], ["Ga", 0.4994, 0.8336, 0.5601], ["Ga", 0.4993, 0.3342, 0.5602], ["Ga", 0.6659, 0.6656, 0.5604], ["Ga", 0.8327, 0.9983, 0.5578], ["Ga", 0.6644, 0.1663, 0.5585], ["Ga", 0.834, 0.5015, 0.5595], ["Ga", 0.0005, 0.8325, 0.5595], ["Ga", 0.0024, 0.3358, 0.5588], ["N", 0.0, 0.5, 0.5454], ["N", 0.1667, 0.8333, 0.5454], ["N", 0.0, 0.0, 0.5454], ["N", 0.1667, 0.3333, 0.5454], ["N", 0.3333, 0.6667, 0.5454], ["N", 0.3333, 0.1667, 0.5454], ["N", 0.5, 0.5, 0.5454], ["N", 0.6667, 0.8333, 0.5454], ["N", 0.5, 0.0, 0.5454], ["N", 0.6667, 0.3333, 0.5454], ["N", 0.8333, 0.6667, 0.5454], ["N", 0.8333, 0.1667, 0.5454], ["Ga", 0.0, 0.5, 0.5024], ["Ga", 0.1667, 0.8333, 0.5024], ["Ga", 0.0, 0.0, 0.5024], ["Ga", 0.1667, 0.3333, 0.5024], ["Ga", 0.3333, 0.6667, 0.5024], ["Ga", 0.3333, 0.1667, 0.5024], ["Ga", 0.5, 0.5, 0.5024], ["Ga", 0.6667, 0.8333, 0.5024], ["Ga", 0.5, 0.0, 0.5024], ["Ga", 0.6667, 0.3333, 0.5024], ["Ga", 0.8333, 0.6667, 0.5024], ["Ga", 0.8333, 0.1667, 0.5024], ["N", 0.1667, 0.6667, 0.4884], ["N", 0.3333, 1.0, 0.4884], ["N", 0.1667, 0.1667, 0.4884], ["N", 0.3333, 0.5, 0.4884], ["N", 0.5, 0.8333, 0.4884], ["N", 0.5, 0.3333, 0.4884], ["N", 0.6667, 0.6667, 0.4884], ["N", 0.8333, 1.0, 0.4884], ["N", 0.6667, 0.1667, 0.4884], ["N", 0.8333, 0.5, 0.4884], ["N", 0.0, 0.8333, 0.4884], ["N", 1.0, 0.3333, 0.4884], ["Ga", 0.1667, 0.6667, 0.4454], ["Ga", 0.3333, 1.0, 0.4454], ["Ga", 0.1667, 0.1667, 0.4454], ["Ga", 0.3333, 0.5, 0.4454], ["Ga", 0.5, 0.8333, 0.4454], ["Ga", 0.5, 0.3333, 0.4454], ["Ga", 0.6667, 0.6667, 0.4454], ["Ga", 0.8333, 1.0, 0.4454], ["Ga", 0.6667, 0.1667, 0.4454], ["Ga", 0.8333, 0.5, 0.4454], ["Ga", 0.0, 0.8333, 0.4454], ["Ga", 1.0, 0.3333, 0.4454], ["N", 0.0, 0.5, 0.4313], ["N", 0.1667, 0.8333, 0.4313], ["N", 0.0, 0.0, 0.4313], ["N", 0.1667, 0.3333, 0.4313], ["N", 0.3333, 0.6667, 0.4313], ["N", 0.3333, 0.1667, 0.4313], ["N", 0.5, 0.5, 0.4313], ["N", 0.6667, 0.8333, 0.4313], ["N", 0.5, 0.0, 0.4313], ["N", 0.6667, 0.3333, 0.4313], ["N", 0.8333, 0.6667, 0.4313], ["N", 0.8333, 0.1667, 0.4313], ["Ga", 0.0, 0.5, 0.3883], ["Ga", 0.1667, 0.8333, 0.3883], ["Ga", 0.0, 0.0, 0.3883], ["Ga", 0.1667, 0.3333, 0.3883], ["Ga", 0.3333, 0.6667, 0.3883], ["Ga", 0.3333, 0.1667, 0.3883], ["Ga", 0.5, 0.5, 0.3883], ["Ga", 0.6667, 0.8333, 0.3883], ["Ga", 0.5, 0.0, 0.3883], ["Ga", 0.6667, 0.3333, 0.3883], ["Ga", 0.8333, 0.6667, 0.3883], ["Ga", 0.8333, 0.1667, 0.3883], ["N", 0.1667, 0.6667, 0.3742], ["N", 0.3333, 1.0, 0.3742], ["N", 0.1667, 0.1667, 0.3742], ["N", 0.3333, 0.5, 0.3742], ["N", 0.5, 0.8333, 0.3742], ["N", 0.5, 0.3333, 0.3742], ["N", 0.6667, 0.6667, 0.3742], ["N", 0.8333, 1.0, 0.3742], ["N", 0.6667, 0.1667, 0.3742], ["N", 0.8333, 0.5, 0.3742], ["N", 0.0, 0.8333, 0.3742], ["N", 1.0, 0.3333, 0.3742], ["H", 0.3333, 1.0, 0.3518], ["H", 0.1667, 0.1667, 0.3518], ["H", 0.3333, 0.5, 0.3518], ["H", 0.5, 0.8333, 0.3518], ["H", 0.6667, 0.6667, 0.3518], ["H", 0.6667, 0.1667, 0.3518], ["H", 0.8333, 0.5, 0.3518], ["H", 0.0, 0.8333, 0.3518], ["H", 1.0, 0.3333, 0.3518], ["Ga", 0.0066, 0.4986, 0.998], ["Ga", 0.1692, 0.8335, 0.0], ["Ga", 0.0013, 0.9958, 0.0017], ["Ga", 0.1658, 0.3258, 0.003], ["Ga", 0.3364, 0.6622, 0.0008], ["Ga", 0.3356, 0.1651, 0.0], ["Ga", 0.5005, 0.496, 0.9992], ["Ga", 0.6708, 0.83, 0.0009], ["Ga", 0.4965, 0.9908, 0.9967], ["Ga", 0.6685, 0.3307, 0.0], ["Ga", 0.8387, 0.6648, 0.997], ["Ga", 0.8378, 0.1646, 0.9998], ["N", 0.1698, 0.6662, 0.0139], ["N", 0.3375, 0.9996, 0.0136], ["N", 0.1689, 0.1606, 0.0154], ["N", 0.335, 0.4942, 0.0144], ["N", 0.5028, 0.8303, 0.0141], ["N", 0.503, 0.3325, 0.0143], ["N", 0.6694, 0.6603, 0.0131], ["N", 0.836, 0.9988, 0.0149], ["N", 0.6663, 0.1608, 0.0118], ["N", 0.837, 0.4984, 0.0127], ["N", 0.9999, 0.8284, 0.014], ["N", 0.0004, 0.331, 0.0146], ["Ga", 0.1667, 0.6664, 0.0566], ["Ga", 0.3344, 0.0, 0.0565], ["Ga", 0.1673, 0.1655, 0.0577], ["Ga", 0.3343, 0.4998, 0.0573], ["Ga", 0.5004, 0.8336, 0.0567], ["Ga", 0.5005, 0.3336, 0.0569], ["Ga", 0.6675, 0.6654, 0.0564], ["Ga", 0.8338, 0.0002, 0.0573], ["Ga", 0.6661, 0.1653, 0.056], ["Ga", 0.8343, 0.5005, 0.056], ["Ga", 0.9996, 0.8319, 0.0569], ["Ga", 0.9994, 0.3334, 0.0572], ["N", 0.0, 0.5, 0.0711], ["N", 0.1667, 0.8333, 0.0711], ["N", 0.0, 0.0, 0.0711], ["N", 0.1667, 0.3333, 0.0711], ["N", 0.3333, 0.6667, 0.0711], ["N", 0.3333, 0.1667, 0.0711], ["N", 0.5, 0.5, 0.0711], ["N", 0.6667, 0.8333, 0.0711], ["N", 0.5, 0.0, 0.0711], ["N", 0.6667, 0.3333, 0.0711], ["N", 0.8333, 0.6667, 0.0711], ["N", 0.8333, 0.1667, 0.0711], ["Ga", 0.0, 0.5, 0.1141], ["Ga", 0.1667, 0.8333, 0.1141], ["Ga", 0.0, 0.0, 0.1141], ["Ga", 0.1667, 0.3333, 0.1141], ["Ga", 0.3333, 0.6667, 0.1141], ["Ga", 0.3333, 0.1667, 0.1141], ["Ga", 0.5, 0.5, 0.1141], ["Ga", 0.6667, 0.8333, 0.1141], ["Ga", 0.5, 0.0, 0.1141], ["Ga", 0.6667, 0.3333, 0.1141], ["Ga", 0.8333, 0.6667, 0.1141], ["Ga", 0.8333, 0.1667, 0.1141], ["N", 0.1667, 0.6667, 0.1282], ["N", 0.3333, 1.0, 0.1282], ["N", 0.1667, 0.1667, 0.1282], ["N", 0.3333, 0.5, 0.1282], ["N", 0.5, 0.8333, 0.1282], ["N", 0.5, 0.3333, 0.1282], ["N", 0.6667, 0.6667, 0.1282], ["N", 0.8333, 1.0, 0.1282], ["N", 0.6667, 0.1667, 0.1282], ["N", 0.8333, 0.5, 0.1282], ["N", 0.0, 0.8333, 0.1282], ["N", 1.0, 0.3333, 0.1282], ["Ga", 0.1667, 0.6667, 0.1712], ["Ga", 0.3333, 1.0, 0.1712], ["Ga", 0.1667, 0.1667, 0.1712], ["Ga", 0.3333, 0.5, 0.1712], ["Ga", 0.5, 0.8333, 0.1712], ["Ga", 0.5, 0.3333, 0.1712], ["Ga", 0.6667, 0.6667, 0.1712], ["Ga", 0.8333, 1.0, 0.1712], ["Ga", 0.6667, 0.1667, 0.1712], ["Ga", 0.8333, 0.5, 0.1712], ["Ga", 0.0, 0.8333, 0.1712], ["Ga", 1.0, 0.3333, 0.1712], ["N", 0.0, 0.5, 0.1853], ["N", 0.1667, 0.8333, 0.1853], ["N", 0.0, 0.0, 0.1853], ["N", 0.1667, 0.3333, 0.1853], ["N", 0.3333, 0.6667, 0.1853], ["N", 0.3333, 0.1667, 0.1853], ["N", 0.5, 0.5, 0.1853], ["N", 0.6667, 0.8333, 0.1853], ["N", 0.5, 0.0, 0.1853], ["N", 0.6667, 0.3333, 0.1853], ["N", 0.8333, 0.6667, 0.1853], ["N", 0.8333, 0.1667, 0.1853], ["Ga", 0.0, 0.5, 0.2283], ["Ga", 0.1667, 0.8333, 0.2283], ["Ga", 0.0, 0.0, 0.2283], ["Ga", 0.1667, 0.3333, 0.2283], ["Ga", 0.3333, 0.6667, 0.2283], ["Ga", 0.3333, 0.1667, 0.2283], ["Ga", 0.5, 0.5, 0.2283], ["Ga", 0.6667, 0.8333, 0.2283], ["Ga", 0.5, 0.0, 0.2283], ["Ga", 0.6667, 0.3333, 0.2283], ["Ga", 0.8333, 0.6667, 0.2283], ["Ga", 0.8333, 0.1667, 0.2283], ["N", 0.1667, 0.6667, 0.2424], ["N", 0.3333, 1.0, 0.2424], ["N", 0.1667, 0.1667, 0.2424], ["N", 0.3333, 0.5, 0.2424], ["N", 0.5, 0.8333, 0.2424], ["N", 0.5, 0.3333, 0.2424], ["N", 0.6667, 0.6667, 0.2424], ["N", 0.8333, 1.0, 0.2424], ["N", 0.6667, 0.1667, 0.2424], ["N", 0.8333, 0.5, 0.2424], ["N", 0.0, 0.8333, 0.2424], ["N", 1.0, 0.3333, 0.2424], ["H", 0.3333, 1.0, 0.2648], ["H", 0.1667, 0.1667, 0.2648], ["H", 0.3333, 0.5, 0.2648], ["H", 0.5, 0.8333, 0.2648], ["H", 0.6667, 0.6667, 0.2648], ["H", 0.6667, 0.1667, 0.2648], ["H", 0.8333, 0.5, 0.2648], ["H", 0.0, 0.8333, 0.2648], ["H", 1.0, 0.3333, 0.2648], ["O", 0.058, 0.6362, 0.7101], ["O", 0.6621, 0.0773, 0.8894], ["O", 0.8486, 0.3788, 0.7632], ["Ho", 0.5026, 0.5099, 0.7075], ["O", 0.9586, 0.8518, 0.8251], ["O", 0.688, 0.8708, 0.6561], ["O", 0.2432, 0.6287, 0.8415], ["O", 0.3665, 0.2029, 0.9604], ["O", 0.8055, 0.0011, 0.834], ["O", 0.513, 0.8425, 0.8303], ["Ta", 0.0904, 0.8804, 0.792], ["Ho", 0.1939, 0.8635, 0.701], ["O", 0.8285, 0.5746, 0.7326], ["O", 0.6847, 0.7427, 0.7136], ["Ho", 0.774, 0.3578, 0.8363], ["O", 0.495, 0.4896, 0.9561], ["Ho", 0.3164, 0.7472, 0.8033], ["Ho", 0.8222, 0.512, 0.6822], ["O", 0.2897, 0.1671, 0.6555], ["O", 0.8113, 0.0663, 0.7778], ["O", 0.1781, 0.8268, 0.6568], ["O", 0.0012, 0.0355, 0.6519], ["Ho", 0.6594, 0.9667, 0.933], ["O", 0.3182, 0.0895, 0.8641], ["Ta", 0.1332, 0.1714, 0.6812], ["Ho", 0.1554, 0.5156, 0.6843], ["O", 0.4394, 0.1592, 0.7676], ["O", 0.5705, 0.1535, 0.8424], ["O", 0.8931, 0.5881, 0.848], ["Ho", 0.2807, 0.7674, 0.9343], ["O", 0.0114, 0.4942, 0.9584], ["O", 0.9837, 0.9186, 0.7616], ["Ho", 0.6371, 0.3582, 0.756], ["O", 0.6593, 0.4784, 0.912], ["O", 0.1794, 0.0881, 0.7958], ["Ta", 0.8395, 0.7213, 0.8539], ["O", 0.6183, 0.3764, 0.8057], ["O", 0.8596, 0.7748, 0.8927], ["O", 0.5116, 0.9315, 0.7779], ["Ho", 0.6743, 0.6732, 0.9299], ["O", 0.3939, 0.8554, 0.7188], ["Ho", 0.0359, 0.8615, 0.9287], ["O", 0.3403, 0.6699, 0.6586], ["Ta", 0.0055, 0.1467, 0.9373], ["O", 0.6653, 0.766, 0.791], ["Ta", 0.2184, 0.4702, 0.7562], ["O", 0.9663, 0.1423, 0.7025], ["Ho", 0.5152, 0.5079, 0.8086], ["O", 0.9225, 0.2892, 0.8286], ["O", 0.2182, 0.9062, 0.7559], ["Ta", 0.5087, 0.3293, 0.9353], ["O", 0.0765, 0.2941, 0.9079], ["O", 0.4819, 0.9541, 0.9565], ["Ho", 0.7741, 0.7251, 0.7549], ["O", 0.0105, 0.0013, 0.9607], ["O", 0.5679, 0.7649, 0.9076], ["Ho", 0.8751, 0.2012, 0.7398], ["O", 0.9755, 0.6787, 0.7804], ["O", 0.5042, 0.0207, 0.6579], ["O", 0.875, 0.3772, 0.8836], ["O", 0.8552, 0.6747, 0.9552], ["O", 0.3798, 0.8788, 0.8883], ["Ho", 0.8614, 0.4891, 0.9295], ["Ho", 0.5071, 0.8498, 0.6798], ["Ho", 0.8951, 0.1827, 0.8747], ["O", 0.6388, 0.1324, 0.7317], ["O", 0.8439, 0.6905, 0.6583], ["O", 0.3691, 0.0759, 0.7144], ["O", 0.1759, 0.8506, 0.9599], ["O", 0.8526, 0.1485, 0.9585], ["O", 0.8666, 0.0297, 0.9097], ["O", 0.1132, 0.274, 0.765], ["Ho", 0.2104, 0.1088, 0.7453], ["O", 0.1648, 0.6057, 0.7682], ["Ho", 0.8536, 0.8701, 0.6821], ["O", 0.9836, 0.4856, 0.6571], ["Ho", 0.3969, 0.161, 0.8174], ["O", 0.0438, 0.4189, 0.7287], ["O", 0.3682, 0.3518, 0.9038], ["Ho", 0.0081, 0.1571, 0.8094], ["O", 0.1484, 0.2947, 0.9629], ["Ta", 0.4561, 0.0107, 0.7457], ["O", 0.6522, 0.6438, 0.8449], ["O", 0.3216, 0.5388, 0.7215], ["Ho", 0.4347, 0.7184, 0.871], ["Ho", 0.2788, 0.4609, 0.9331], ["O", 0.3309, 0.6396, 0.961], ["O", 0.6036, 0.3803, 0.7079], ["Ho", 0.0805, 0.5653, 0.8737], ["Ta", 0.2468, 0.2057, 0.8769], ["O", 0.5058, 0.4914, 0.6608], ["O", 0.0917, 0.1832, 0.8546], ["O", 0.1536, 0.334, 0.6582], ["O", 0.6842, 0.3362, 0.6546], ["O", 0.3674, 0.3259, 0.8373], ["O", 0.246, 0.8963, 0.8136], ["O", 0.4963, 0.1855, 0.9091], ["O", 0.0876, 0.9898, 0.7027], ["O", 0.6629, 0.3425, 0.9586], ["Ta", 0.9826, 0.5599, 0.7493], ["Ta", 0.4943, 0.0696, 0.8798], ["O", 0.5707, 0.5138, 0.7592], ["O", 0.0602, 0.6882, 0.9082], ["O", 0.6928, 0.8291, 0.9614], ["O", 0.278, 0.2748, 0.7097], ["Ta", 0.6711, 0.9261, 0.8043], ["Ho", 0.4854, 0.2091, 0.6776], ["O", 0.2583, 0.5952, 0.9011], ["O", 0.3478, 0.5418, 0.7868], ["O", 0.1376, 0.0814, 0.9077]]}, "structure_after_r2scan": {"lattice_angstrom": [[9.567, 5.524, 0.0], [-9.567, 5.524, 0.0], [0.0, 0.0, 45.505]], "sites_fractional": [["Ga", 0.9959, 0.5028, 0.6178], ["Ga", 0.1671, 0.8348, 0.6182], ["Ga", 0.0014, 0.0051, 0.6135], ["Ga", 0.1658, 0.3365, 0.6176], ["Ga", 0.3299, 0.667, 0.6178], ["Ga", 0.3229, 0.1675, 0.6161], ["Ga", 0.4998, 0.5005, 0.6221], ["Ga", 0.6657, 0.8369, 0.617], ["Ga", 0.4963, 0.0067, 0.6174], ["Ga", 0.6687, 0.3383, 0.6159], ["Ga", 0.8341, 0.6741, 0.6178], ["Ga", 0.8322, 0.1676, 0.6093], ["N", 0.1643, 0.6658, 0.6029], ["N", 0.3308, 0.0042, 0.6025], ["N", 0.164, 0.1739, 0.6008], ["N", 0.3342, 0.5017, 0.6043], ["N", 0.4973, 0.8372, 0.604], ["N", 0.4971, 0.334, 0.6038], ["N", 0.6639, 0.6683, 0.6041], ["N", 0.8304, 0.0003, 0.6009], ["N", 0.6656, 0.1688, 0.6019], ["N", 0.8336, 0.5071, 0.6026], ["N", 0.001, 0.8367, 0.6026], ["N", 0.9993, 0.3367, 0.6029], ["Ga", 0.1668, 0.6669, 0.5602], ["Ga", 0.3325, 0.0003, 0.5599], ["Ga", 0.1672, 0.1684, 0.5588], ["Ga", 0.3346, 0.5005, 0.5609], ["Ga", 0.4992, 0.8336, 0.5604], ["Ga", 0.4991, 0.3341, 0.5606], ["Ga", 0.6657, 0.6657, 0.5607], ["Ga", 0.8325, 0.9983, 0.5582], ["Ga", 0.6645, 0.1667, 0.5587], ["Ga", 0.834, 0.5018, 0.5598], ["Ga", 0.0003, 0.8325, 0.5598], ["Ga", 0.0023, 0.3359, 0.5591], ["N", 0.0, 0.5, 0.5454], ["N", 0.1667, 0.8333, 0.5454], ["N", 0.0, 0.0, 0.5454], ["N", 0.1667, 0.3333, 0.5454], ["N", 0.3333, 0.6667, 0.5454], ["N", 0.3333, 0.1667, 0.5454], ["N", 0.5, 0.5, 0.5454], ["N", 0.6667, 0.8333, 0.5454], ["N", 0.5, 0.0, 0.5454], ["N", 0.6667, 0.3333, 0.5454], ["N", 0.8333, 0.6667, 0.5454], ["N", 0.8333, 0.1667, 0.5454], ["Ga", 0.0, 0.5, 0.5024], ["Ga", 0.1667, 0.8333, 0.5024], ["Ga", 0.0, 0.0, 0.5024], ["Ga", 0.1667, 0.3333, 0.5024], ["Ga", 0.3333, 0.6667, 0.5024], ["Ga", 0.3333, 0.1667, 0.5024], ["Ga", 0.5, 0.5, 0.5024], ["Ga", 0.6667, 0.8333, 0.5024], ["Ga", 0.5, 0.0, 0.5024], ["Ga", 0.6667, 0.3333, 0.5024], ["Ga", 0.8333, 0.6667, 0.5024], ["Ga", 0.8333, 0.1667, 0.5024], ["N", 0.1667, 0.6667, 0.4884], ["N", 0.3333, 1.0, 0.4884], ["N", 0.1667, 0.1667, 0.4884], ["N", 0.3333, 0.5, 0.4884], ["N", 0.5, 0.8333, 0.4884], ["N", 0.5, 0.3333, 0.4884], ["N", 0.6667, 0.6667, 0.4884], ["N", 0.8333, 1.0, 0.4884], ["N", 0.6667, 0.1667, 0.4884], ["N", 0.8333, 0.5, 0.4884], ["N", 0.0, 0.8333, 0.4884], ["N", 1.0, 0.3333, 0.4884], ["Ga", 0.1667, 0.6667, 0.4454], ["Ga", 0.3333, 1.0, 0.4454], ["Ga", 0.1667, 0.1667, 0.4454], ["Ga", 0.3333, 0.5, 0.4454], ["Ga", 0.5, 0.8333, 0.4454], ["Ga", 0.5, 0.3333, 0.4454], ["Ga", 0.6667, 0.6667, 0.4454], ["Ga", 0.8333, 1.0, 0.4454], ["Ga", 0.6667, 0.1667, 0.4454], ["Ga", 0.8333, 0.5, 0.4454], ["Ga", 0.0, 0.8333, 0.4454], ["Ga", 1.0, 0.3333, 0.4454], ["N", 0.0, 0.5, 0.4313], ["N", 0.1667, 0.8333, 0.4313], ["N", 0.0, 0.0, 0.4313], ["N", 0.1667, 0.3333, 0.4313], ["N", 0.3333, 0.6667, 0.4313], ["N", 0.3333, 0.1667, 0.4313], ["N", 0.5, 0.5, 0.4313], ["N", 0.6667, 0.8333, 0.4313], ["N", 0.5, 0.0, 0.4313], ["N", 0.6667, 0.3333, 0.4313], ["N", 0.8333, 0.6667, 0.4313], ["N", 0.8333, 0.1667, 0.4313], ["Ga", 0.0, 0.5, 0.3883], ["Ga", 0.1667, 0.8333, 0.3883], ["Ga", 0.0, 0.0, 0.3883], ["Ga", 0.1667, 0.3333, 0.3883], ["Ga", 0.3333, 0.6667, 0.3883], ["Ga", 0.3333, 0.1667, 0.3883], ["Ga", 0.5, 0.5, 0.3883], ["Ga", 0.6667, 0.8333, 0.3883], ["Ga", 0.5, 0.0, 0.3883], ["Ga", 0.6667, 0.3333, 0.3883], ["Ga", 0.8333, 0.6667, 0.3883], ["Ga", 0.8333, 0.1667, 0.3883], ["N", 0.1667, 0.6667, 0.3742], ["N", 0.3333, 1.0, 0.3742], ["N", 0.1667, 0.1667, 0.3742], ["N", 0.3333, 0.5, 0.3742], ["N", 0.5, 0.8333, 0.3742], ["N", 0.5, 0.3333, 0.3742], ["N", 0.6667, 0.6667, 0.3742], ["N", 0.8333, 1.0, 0.3742], ["N", 0.6667, 0.1667, 0.3742], ["N", 0.8333, 0.5, 0.3742], ["N", 0.0, 0.8333, 0.3742], ["N", 1.0, 0.3333, 0.3742], ["H", 0.3333, 1.0, 0.3518], ["H", 0.1667, 0.1667, 0.3518], ["H", 0.3333, 0.5, 0.3518], ["H", 0.5, 0.8333, 0.3518], ["H", 0.6667, 0.6667, 0.3518], ["H", 0.6667, 0.1667, 0.3518], ["H", 0.8333, 0.5, 0.3518], ["H", 0.0, 0.8333, 0.3518], ["H", 1.0, 0.3333, 0.3518], ["Ga", 0.0038, 0.4982, 0.9983], ["Ga", 0.1687, 0.8337, 1.0], ["Ga", 0.0012, 0.9972, 0.0017], ["Ga", 0.1652, 0.3271, 0.0027], ["Ga", 0.3343, 0.6623, 0.0007], ["Ga", 0.3359, 0.1662, 0.0002], ["Ga", 0.5, 0.497, 0.9991], ["Ga", 0.6701, 0.8309, 0.0007], ["Ga", 0.4963, 0.9911, 0.9968], ["Ga", 0.6682, 0.3321, 0.9998], ["Ga", 0.838, 0.6657, 0.9971], ["Ga", 0.8376, 0.1651, 0.9998], ["N", 0.1683, 0.6661, 0.0139], ["N", 0.3371, 0.0001, 0.0135], ["N", 0.169, 0.1621, 0.0152], ["N", 0.3345, 0.495, 0.0142], ["N", 0.5017, 0.8299, 0.014], ["N", 0.5031, 0.3339, 0.0142], ["N", 0.669, 0.6613, 0.013], ["N", 0.8357, 0.9992, 0.0149], ["N", 0.6662, 0.1618, 0.0117], ["N", 0.8356, 0.4994, 0.013], ["N", 0.9998, 0.8296, 0.0139], ["N", 0.0001, 0.3313, 0.0146], ["Ga", 0.1665, 0.6664, 0.0566], ["Ga", 0.3343, 0.0001, 0.0565], ["Ga", 0.1673, 0.1658, 0.0576], ["Ga", 0.3342, 0.4998, 0.0571], ["Ga", 0.5002, 0.8335, 0.0566], ["Ga", 0.5006, 0.3339, 0.0569], ["Ga", 0.6674, 0.6655, 0.0563], ["Ga", 0.8336, 0.0002, 0.0573], ["Ga", 0.666, 0.1654, 0.0559], ["Ga", 0.834, 0.5006, 0.0561], ["Ga", 0.9995, 0.832, 0.0568], ["Ga", 0.9994, 0.3335, 0.0571], ["N", 0.0, 0.5, 0.0711], ["N", 0.1667, 0.8333, 0.0711], ["N", 0.0, 0.0, 0.0711], ["N", 0.1667, 0.3333, 0.0711], ["N", 0.3333, 0.6667, 0.0711], ["N", 0.3333, 0.1667, 0.0711], ["N", 0.5, 0.5, 0.0711], ["N", 0.6667, 0.8333, 0.0711], ["N", 0.5, 0.0, 0.0711], ["N", 0.6667, 0.3333, 0.0711], ["N", 0.8333, 0.6667, 0.0711], ["N", 0.8333, 0.1667, 0.0711], ["Ga", 0.0, 0.5, 0.1141], ["Ga", 0.1667, 0.8333, 0.1141], ["Ga", 0.0, 0.0, 0.1141], ["Ga", 0.1667, 0.3333, 0.1141], ["Ga", 0.3333, 0.6667, 0.1141], ["Ga", 0.3333, 0.1667, 0.1141], ["Ga", 0.5, 0.5, 0.1141], ["Ga", 0.6667, 0.8333, 0.1141], ["Ga", 0.5, 0.0, 0.1141], ["Ga", 0.6667, 0.3333, 0.1141], ["Ga", 0.8333, 0.6667, 0.1141], ["Ga", 0.8333, 0.1667, 0.1141], ["N", 0.1667, 0.6667, 0.1282], ["N", 0.3333, 1.0, 0.1282], ["N", 0.1667, 0.1667, 0.1282], ["N", 0.3333, 0.5, 0.1282], ["N", 0.5, 0.8333, 0.1282], ["N", 0.5, 0.3333, 0.1282], ["N", 0.6667, 0.6667, 0.1282], ["N", 0.8333, 1.0, 0.1282], ["N", 0.6667, 0.1667, 0.1282], ["N", 0.8333, 0.5, 0.1282], ["N", 0.0, 0.8333, 0.1282], ["N", 1.0, 0.3333, 0.1282], ["Ga", 0.1667, 0.6667, 0.1712], ["Ga", 0.3333, 1.0, 0.1712], ["Ga", 0.1667, 0.1667, 0.1712], ["Ga", 0.3333, 0.5, 0.1712], ["Ga", 0.5, 0.8333, 0.1712], ["Ga", 0.5, 0.3333, 0.1712], ["Ga", 0.6667, 0.6667, 0.1712], ["Ga", 0.8333, 1.0, 0.1712], ["Ga", 0.6667, 0.1667, 0.1712], ["Ga", 0.8333, 0.5, 0.1712], ["Ga", 0.0, 0.8333, 0.1712], ["Ga", 1.0, 0.3333, 0.1712], ["N", 0.0, 0.5, 0.1853], ["N", 0.1667, 0.8333, 0.1853], ["N", 0.0, 0.0, 0.1853], ["N", 0.1667, 0.3333, 0.1853], ["N", 0.3333, 0.6667, 0.1853], ["N", 0.3333, 0.1667, 0.1853], ["N", 0.5, 0.5, 0.1853], ["N", 0.6667, 0.8333, 0.1853], ["N", 0.5, 0.0, 0.1853], ["N", 0.6667, 0.3333, 0.1853], ["N", 0.8333, 0.6667, 0.1853], ["N", 0.8333, 0.1667, 0.1853], ["Ga", 0.0, 0.5, 0.2283], ["Ga", 0.1667, 0.8333, 0.2283], ["Ga", 0.0, 0.0, 0.2283], ["Ga", 0.1667, 0.3333, 0.2283], ["Ga", 0.3333, 0.6667, 0.2283], ["Ga", 0.3333, 0.1667, 0.2283], ["Ga", 0.5, 0.5, 0.2283], ["Ga", 0.6667, 0.8333, 0.2283], ["Ga", 0.5, 0.0, 0.2283], ["Ga", 0.6667, 0.3333, 0.2283], ["Ga", 0.8333, 0.6667, 0.2283], ["Ga", 0.8333, 0.1667, 0.2283], ["N", 0.1667, 0.6667, 0.2424], ["N", 0.3333, 1.0, 0.2424], ["N", 0.1667, 0.1667, 0.2424], ["N", 0.3333, 0.5, 0.2424], ["N", 0.5, 0.8333, 0.2424], ["N", 0.5, 0.3333, 0.2424], ["N", 0.6667, 0.6667, 0.2424], ["N", 0.8333, 1.0, 0.2424], ["N", 0.6667, 0.1667, 0.2424], ["N", 0.8333, 0.5, 0.2424], ["N", 0.0, 0.8333, 0.2424], ["N", 1.0, 0.3333, 0.2424], ["H", 0.3333, 1.0, 0.2648], ["H", 0.1667, 0.1667, 0.2648], ["H", 0.3333, 0.5, 0.2648], ["H", 0.5, 0.8333, 0.2648], ["H", 0.6667, 0.6667, 0.2648], ["H", 0.6667, 0.1667, 0.2648], ["H", 0.8333, 0.5, 0.2648], ["H", 0.0, 0.8333, 0.2648], ["H", 1.0, 0.3333, 0.2648], ["O", 0.0625, 0.6406, 0.7109], ["O", 0.6648, 0.0833, 0.8898], ["O", 0.8482, 0.379, 0.7645], ["Ho", 0.5051, 0.5139, 0.7086], ["O", 0.9588, 0.8489, 0.8257], ["O", 0.6832, 0.8685, 0.6573], ["O", 0.2407, 0.6348, 0.8417], ["O", 0.3672, 0.2038, 0.9607], ["O", 0.8023, 0.9965, 0.8339], ["O", 0.5115, 0.84, 0.8301], ["Ta", 0.0904, 0.8812, 0.7928], ["Ho", 0.1946, 0.8657, 0.7012], ["O", 0.8261, 0.5691, 0.7326], ["O", 0.6901, 0.7363, 0.7147], ["Ho", 0.7739, 0.3581, 0.8359], ["O", 0.4935, 0.4924, 0.956], ["Ho", 0.3158, 0.7494, 0.8033], ["Ho", 0.8186, 0.5127, 0.6827], ["O", 0.2872, 0.1697, 0.6563], ["O", 0.809, 0.0658, 0.7781], ["O", 0.1821, 0.8324, 0.6571], ["O", 0.9964, 0.0336, 0.6526], ["Ho", 0.6588, 0.9665, 0.9325], ["O", 0.3186, 0.092, 0.8644], ["Ta", 0.1284, 0.1702, 0.6821], ["Ho", 0.153, 0.5153, 0.6852], ["O", 0.437, 0.1606, 0.768], ["O", 0.5708, 0.1575, 0.8423], ["O", 0.8854, 0.5846, 0.8493], ["Ho", 0.284, 0.7722, 0.9338], ["O", 0.9975, 0.4878, 0.9589], ["O", 0.9841, 0.9191, 0.7621], ["Ho", 0.6365, 0.3563, 0.7562], ["O", 0.6575, 0.4808, 0.9121], ["O", 0.1784, 0.088, 0.7963], ["Ta", 0.8345, 0.7199, 0.8543], ["O", 0.6155, 0.3749, 0.8059], ["O", 0.856, 0.7721, 0.8933], ["O", 0.5087, 0.9301, 0.7779], ["Ho", 0.6723, 0.6746, 0.9297], ["O", 0.3954, 0.8602, 0.7182], ["Ho", 0.0331, 0.8595, 0.929], ["O", 0.3341, 0.669, 0.6591], ["Ta", 0.006, 0.1467, 0.937], ["O", 0.6673, 0.7626, 0.7912], ["Ta", 0.2173, 0.4689, 0.7568], ["O", 0.9622, 0.14, 0.7036], ["Ho", 0.5165, 0.5082, 0.8087], ["O", 0.9169, 0.2839, 0.8289], ["O", 0.221, 0.9069, 0.7566], ["Ta", 0.5067, 0.3305, 0.935], ["O", 0.0791, 0.2954, 0.9075], ["O", 0.4821, 0.9519, 0.9568], ["Ho", 0.7778, 0.7214, 0.7556], ["O", 0.0121, 0.003, 0.9607], ["O", 0.5608, 0.7636, 0.9082], ["Ho", 0.8743, 0.2034, 0.7409], ["O", 0.9739, 0.6794, 0.7801], ["O", 0.5021, 0.0257, 0.6579], ["O", 0.8777, 0.3798, 0.8836], ["O", 0.8533, 0.6767, 0.9551], ["O", 0.3842, 0.8816, 0.8887], ["Ho", 0.8594, 0.4924, 0.9288], ["Ho", 0.4992, 0.8523, 0.6785], ["Ho", 0.8964, 0.1874, 0.8748], ["O", 0.64, 0.1392, 0.7338], ["O", 0.8428, 0.6914, 0.6591], ["O", 0.3667, 0.0777, 0.7147], ["O", 0.173, 0.8465, 0.9598], ["O", 0.8518, 0.1449, 0.9587], ["O", 0.8649, 0.0318, 0.9097], ["O", 0.1048, 0.274, 0.7663], ["Ho", 0.2062, 0.1035, 0.7457], ["O", 0.1613, 0.6004, 0.7699], ["Ho", 0.85, 0.8686, 0.6826], ["O", 0.9821, 0.4891, 0.6581], ["Ho", 0.3965, 0.1649, 0.8175], ["O", 0.0419, 0.4197, 0.729], ["O", 0.3645, 0.3488, 0.9044], ["Ho", 0.0023, 0.1535, 0.8096], ["O", 0.148, 0.2983, 0.9625], ["Ta", 0.4548, 0.0126, 0.7462], ["O", 0.6469, 0.6411, 0.8455], ["O", 0.3212, 0.5388, 0.7221], ["Ho", 0.4307, 0.7199, 0.871], ["Ho", 0.2775, 0.4633, 0.9323], ["O", 0.3213, 0.6374, 0.9609], ["O", 0.5989, 0.3799, 0.7086], ["Ho", 0.0787, 0.5702, 0.8738], ["Ta", 0.2433, 0.2051, 0.8767], ["O", 0.5048, 0.4918, 0.6619], ["O", 0.0866, 0.1795, 0.8546], ["O", 0.1493, 0.3341, 0.6592], ["O", 0.6816, 0.3383, 0.6555], ["O", 0.3668, 0.3272, 0.8375], ["O", 0.246, 0.897, 0.8142], ["O", 0.4974, 0.1857, 0.9095], ["O", 0.0852, 0.9876, 0.7032], ["O", 0.6622, 0.3473, 0.9586], ["Ta", 0.9819, 0.5584, 0.7495], ["Ta", 0.4964, 0.0727, 0.8796], ["O", 0.5735, 0.514, 0.7597], ["O", 0.0595, 0.6896, 0.9087], ["O", 0.6907, 0.8296, 0.9612], ["O", 0.2695, 0.2719, 0.7112], ["Ta", 0.6696, 0.9221, 0.804], ["Ho", 0.4814, 0.212, 0.6781], ["O", 0.2549, 0.5976, 0.9009], ["O", 0.3477, 0.5394, 0.7871], ["O", 0.1351, 0.0802, 0.9079]]}, "definitions": "The barrier for holes is the channel's valence edge less the insulator's, and that for electrons is the insulator's conduction edge less the channel's. By our own rule, the glass's valence edge passes over one filled level for every 20 anions, which in oxides usually puts it 0.2 to 0.7 eV under the highest, and with nitrogen can put it further. Its conduction edge passes over up to as many empty levels that are spread over fewer than ten atoms.", "run_times": ["r²SCAN and HSE06 on the channel's crystal in our DFT code (4 atoms): 11 s on 16 vCPUs (Intel Xeon).", "melt, quench and vibrations of the glass with PET-MAD, 6 runs (95 atoms): 1,827 to 1,907 s each on 4 vCPUs (AMD EPYC).", "r²SCAN relaxation of the glass in our DFT code, 6 runs (95 atoms): 103 to 598 s each on 16 vCPUs (AMD EPYC).", "levels of the glass in our DFT code, once with HSE06 and twice with dielectric-dependent PBE0, 6 runs (95 atoms): 207 to 459 s each on 16 vCPUs (AMD EPYC, Intel Xeon).", "melt and quench of the insulator on the channel with PET-MAD, 10 runs (278 atoms): 1,091 to 1,837 s each on 16 vCPUs (AMD EPYC, Intel Xeon).", "r²SCAN relaxation of the stack in our DFT code, 10 runs (368 atoms): 366 to 1,556 s each on 16 vCPUs (AMD EPYC, Intel Xeon)."]}